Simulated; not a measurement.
{"formula": "CaAl2Si2O8", "space_group": "P-1", "property": "point defect", "of": {"defect": "Al on Ca's site", "site": ["Ca", "2i", 0.1892, 0.0816, 0.0767]}, "method": {"name": "HSE06 supercell at one k-point, with the atoms held where r²SCAN left them after a search in PBEsol, and corrected for its size", "program": "VASP 6.6.1, with our DFT code for the band gap and the permittivities, and pydefect 0.10.1 for the correction"}, "notes": ["Only the nearest neighbours are listed, so longer bonds may be left out.", "The remaining notes are on the crystal's structure and ground state.", "The gap in r²SCAN is typically 20 to 30% too narrow, by our tests."], "caution": "Some of these results are doubtful; see the notes after them.", "structure": {"cell": {"a": 8.149, "b": 8.765, "c": 9.474, "alpha": 89.68, "beta": 82.3, "gamma": 84.89}, "sites": [["Ca", "2i", 0.1892, 0.0816, 0.0767], ["Ca", "2i", 0.2677, 0.4224, 0.5], ["Al", "2i", 0.0238, 0.7778, 0.555], ["Al", "2i", 0.1114, 0.7278, 0.0475], ["Al", "2i", 0.3802, 0.4324, 0.8101], ["Al", "2i", 0.4997, 0.0598, 0.3112], ["Si", "2i", 0.0016, 0.4458, 0.2061], ["Si", "2i", 0.1064, 0.07, 0.706], ["Si", "2i", 0.4044, 0.7607, 0.4459], ["Si", "2i", 0.4762, 0.7462, 0.9544], ["O", "2i", 0.0066, 0.0651, 0.331], ["O", "2i", 0.0088, 0.7002, 0.8982], ["O", "2i", 0.026, 0.12, 0.8703], ["O", "2i", 0.0664, 0.3778, 0.3531], ["O", "2i", 0.089, 0.2071, 0.5901], ["O", "2i", 0.1337, 0.5592, 0.1377], ["O", "2i", 0.1828, 0.4658, 0.7539], ["O", "2i", 0.2282, 0.6983, 0.5108], ["O", "2i", 0.2924, 0.8255, 0.0217], ["O", "2i", 0.295, 0.0102, 0.7122], ["O", "2i", 0.3725, 0.9148, 0.3596], ["O", "2i", 0.3955, 0.2802, 0.9289], ["O", "2i", 0.4329, 0.1314, 0.1536], ["O", "2i", 0.4455, 0.5958, 0.8723], ["O", "2i", 0.4748, 0.2154, 0.4325], ["O", "2i", 0.4974, 0.3887, 0.6414]], "relaxed_in": "r²SCAN", "starting_structure": "a calculated one from the Materials Project"}, "values": {"host_band_gap_eV": 6.72, "stable_charges": [1, -1], "further_charges_may_be_stable": true, "transition_levels": [{"charges": "+1/-1", "above_valence_band_eV": 5.02, "below_conduction_band_eV": 1.7}]}, "ground_state": {"method": "r²SCAN", "program": "our DFT code", "energy_above_hull_meV_per_atom": 4, "magnetic_order": "none"}, "notes_on_the_results": {"notes": ["Charges from +1 to −1 were calculated, in a supercell of 104 atoms whose images lie 11.4 Å apart. There, at one mean-value k-point, away from Γ, VASP relaxed 13 defect structures with PBEsol, and then, with r²SCAN, the best at each charge that the defect held. A relaxation stops, often at its first step in the second functional, once it is predicted to gain under 4 meV more in the first or 8 meV in the second, and that gain is counted. One that runs out of steps may have up to 50 meV left. The size correction (after Kumagai and Oba) uses a static permittivity of 5.5 to 10.2 by axis. Of two sites it is on the one that is lowest at a charge of +1, by 0.31 eV in PBEsol. Its other charges were started only there, and on another site its levels may differ.", "VASP then ran HSE06 on three of the defect's structures and on the perfect cell, with the atoms held. Those are the states that were stable in r²SCAN or might become so, and the hybrid hasn't tested any other charge. The valence-band top is the perfect cell's highest level, moved by r²SCAN's step from its k-point to the true top, and the gap of 6.7 eV is HSE06's by our DFT code.", "As the Fermi level rises through the gap, the defect's charge goes from +1 to −1. (+1/−1) lies 5.02 eV above the valence-band top and 1.70 eV below the conduction-band bottom. It takes more than one electron at once, but there the charge 0 lies 0.01 eV higher, so near that a negative U isn't shown.", "Counting from the valence-band top, the study from r²SCAN's energies, in the same gap, has (+1/0) at 5.10 eV; (0/−1) at 5.26 eV.", "At a charge of +1, it has 5 O at 1.92 to 2.02 Å, where Ca had 7 O at 2.28 to 2.77 Å (of which 2 O are now 3.14 to 3.64 Å away), and lies 0.7 Å off the site, and one Ca atom has moved 0.7 Å off its site. At a charge of −1, it has 3 O at 1.99 to 2.83 Å, where Ca had 7 O at 2.28 to 2.77 Å (of which 4 O are now 2.96 to 3.13 Å away), and lies 0.4 Å off the site.", "HSE06 often makes so wide a gap too narrow, by a few tenths of an eV or, in the widest, by over 2 eV, so levels may lie further from one edge or both than is given, and one just inside the true gap may be missed.", "Another form of this crystal is 4 meV per atom lower, so this one may be unstable to a distortion that this supercell can't hold."], "on_the_method": {"known_error": "This sort of defect wasn't checked systematically, but donors' levels deeper than 0.1 eV were 0.3 eV from measured ones on average, and anion vacancies' 0.5 eV."}}, "run_times": {"this_property": ["Our DFT code, r²SCAN single point (52 atoms, 16 k-points): 9 s on 16 vCPUs (AMD EPYC).", "Our DFT code, HSE06 single point (52 atoms, 12 k-points): 2.5 min on 32 vCPUs (AMD EPYC).", "Our DFT code, r²SCAN single point with band energies (52 atoms, 36 k-points, bands at 4 k-points): 17 s on 16 vCPUs (AMD EPYC).", "Our DFT code, r²SCAN DFPT Γ-point phonons, permittivity and Born charges with their ground state (52 atoms, 16 k-points, further k-points of its own for the field's response): 9 s on one H100 GPU.", "pydefect, finite-size charge corrections, 13 runs: 2 to 3 s each on 4 vCPUs, summing to 32 s.", "Its runs, timed or not, include those on the perfect crystal, and the semilocal search for the defect's structures."]}}